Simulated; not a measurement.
{"formula": "Sr2CaPd4Ga3", "space_group": "P-4m2", "property": "orbital make-up of the electronic states", "method": {"name": "r²SCAN, with Löwdin's projections of the states", "program": "our DFT code", "known_error": "In our tests on 61 crystals, our DFT code and VASP agreed within 0.05 eV on a centre and 1 point on a share nine times in ten, but another choice of orbitals often changes a share by 10 to 60% of itself, and typically moves a centre by 0.1 eV, or by 0.3 for an early metal's d and 0.7 for a metal's p."}, "notes": ["Our DFT code projects the states on free atoms' orbitals, made orthogonal by Löwdin's method, and our own script averages over energy, so counts and shares are approximate.", "A shell's centre is the mean energy of the middle 80% of its filled states, over all its element's atoms, and its marks are the means around their 10% and 90% points. Its count includes its share of the bonds, so a formally empty shell has one too.", "Energies are from the Fermi level, and states are counted down to −12 eV, or −17 for Ga 4s and Ga 4p. A shell may have gaps between its marks, so its centre is a mean and needn't be a level. Weight in a distant band can pull a mark far out, and the centre too.", "Densities of states are of both spins, and are converged to about 5%, except beside narrow peaks and in dips. Those at the Fermi level are averaged over about 0.1 eV, so beside a steep edge they take in its tail.", "The rest of the states lies in shells that aren't named, such as most elements' outer s, or in no orbital, as between the atoms. Most metals' empty p shells aren't projected on, so their neighbours' counts and shares take in part of that weight.", "The empty d shells of Sr and Ca are projected on for the shares, and not for the counts.", "The d shells of Sr and Ca are wide enough to take in part of the neighbours' states, so their weight at the Fermi level can be too high."], "values": {"filled_shells": {"Pd 4d": {"electrons_per_atom": 9.4, "centre_eV": -3.21, "lower_mark_eV": -4.3, "upper_mark_eV": -2.4}, "Ga 4s": {"electrons_per_atom": 1.4, "centre_eV": -6.35, "lower_mark_eV": -7.7, "upper_mark_eV": -1.6}, "Ga 4p": {"electrons_per_atom": 2.4, "centre_eV": -2.37, "lower_mark_eV": -4.4, "upper_mark_eV": -0.3}}, "states_at_the_fermi_level_per_eV_per_atom": 0.53, "mean_states_per_eV_per_atom_in_ranges_from_the_fermi_level": {"−1.5 to 0 eV": 0.37, "−0.3 to 0 eV": 0.58, "0 to 0.3 eV": 0.49, "0 to 1.5 eV": 0.51}, "shares_at_the_fermi_level_percent": {"Ga 4p": 42, "Pd 4d": 18, "Sr 4d": 16, "Ca 3d": 7, "Ga 4s": 3, "the rest": 14}, "states_at_the_fermi_level_per_eV_per_atom_of_its_element": {"Sr 4d": 0.43, "Ca 3d": 0.36, "Pd 4d": 0.24, "Ga 4s": 0.062, "Ga 4p": 0.75}}, "structure": {"cell": {"a": 4.425, "c": 10.971}, "sites": [["Sr", "2g", 0, 0.5, 0.2714], ["Ca", "1a", 0, 0, 0], ["Pd", "1c", 0.5, 0.5, 0.5], ["Pd", "1d", 0, 0, 0.5], ["Pd", "2g", 0, 0.5, 0.8446], ["Ga", "1b", 0.5, 0.5, 0], ["Ga", "2g", 0, 0.5, 0.6124]], "relaxed_in": "r²SCAN", "starting_structure": "a calculated one from the Alexandria database"}, "ground_state": {"method": "r²SCAN", "program": "our DFT code", "energy_above_hull_meV_per_atom": 50, "magnetic_order": "none"}, "notes_on_the_results": {"notes": ["Within 1.5 eV of the Fermi level the density of states, per eV and atom and averaged over about 0.1 eV, is highest (0.62) at +1.45 eV. Within 1.5 eV of the Fermi level it is lowest (0.19) at −0.85 eV."]}, "run_times": {"this_property": ["Our DFT code, r²SCAN single point with density of states, 2 runs (10 atoms, 256 k-points, 1,350-point k-mesh for the density of states): 27 to 45 s each on 16 vCPUs.", "Of these, the runs added for the analysis of the shells (methods run: r²SCAN) used 7.2 vCPU-minutes.", "Of these, the runs added for the analysis of the Fermi level (methods run: r²SCAN) used 12 vCPU-minutes.", "A calculation may also rest on runs that weren't added for it."]}}